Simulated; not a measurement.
{"formula": "Sm(SeO3)Cl", "space_group": "Pnma", "property": "phonon spectrum", "method": {"name": "harmonic phonons by finite displacements in r²SCAN", "program": "Our DFT code for the forces and phonopy 4.13 for the interpolation, with our own scripts for the force constants and sums", "known_error": "In our tests of r²SCAN on insulators without moments, the highest optical frequency at Γ, without any longitudinal shift, was typically 1.3% from the measured one (91 crystals) and the entropy at 298 K 1.2% (62), with nine in ten within about 6 and 4%, but one soft polar mode was 30% too low."}, "notes": ["The force constants are from frozen waves at 8 distinct wavevectors, on a superlattice that is at least 14 Å across.", "The LO–TO splitting is from Born charges and ε∞ found by perturbation theory in our DFT code with r²SCAN.", "The optical frequencies at Γ are without the shift of the longitudinal modes.", "The sums over the modes are given whether or not the crystal survives to each temperature, and leave out anharmonicity and thermal expansion.", "The sums also lack the part of the 4f electrons that are held in the core.", "An instability between the calculated wavevectors could be missed, as could a weak one to a uniform strain.", "The Debye temperature is that of a Debye spectrum with the same mean frequency, and can lie far from the usual one, which rests on the sound waves.", "The dispersion's lines are in the reciprocal axes of the conventional cell, and run from Γ up to the wave that doubles the primitive cell. A point with * is interpolated, which is least sure for the lowest branches, and can make a real mode imaginary. At ζ = 0 the longitudinal modes have their shift for that direction.", "Wavevectors q are in the reciprocal axes of the conventional cell.", "Our tests of these vibrations against measurement had no crystal with a partly filled 4f shell in the core.", "The remaining notes are on the crystal's structure and ground state.", "Sm is calculated as trivalent, with its 4f electrons held in the core, so their moment and levels are left out. Its PAW file is pslibrary's, regenerated with an added f projector that was set by agreement with VASP.", "Sm's empty 4f level may really lie below the conduction band, and narrow the gap.", "The gap in r²SCAN is usually too narrow, unless a real 4f level lies inside it."], "values": {"has_imaginary_modes": false, "highest_frequency_cm-1": 903, "optical_frequencies_at_gamma_cm-1": [36, 53, 57, 62, 62, 62, 62, 71, 76, 81, 89, 92, 93, 102, 103, 104, 105, 106, 114, 124, 135, 138, 141, 151, 155, 155, 170, 174, 185, 191, 192, 200, 205, 214, 219, 220, 224, 228, 230, 243, 246, 281, 288, 293, 293, 327, 338, 340, 341, 416, 427, 430, 432, 484, 502, 505, 518, 648, 648, 692, 695, 725, 754, 773, 820, 855, 865, 866, 872], "highest_longitudinal_frequency_at_gamma_cm-1": 903, "frequencies_at_zone_boundary_cm-1": {"q = (1/2, 0, 0)": [23, 23, 44, 44, 54, 54, 60, 60, 68, 68, 69, 69, 90, 90, 94, 94, 103, 103, 115, 115, 122, 122, 131, 131, 139, 139, 142, 142, 158, 158, 179, 179, 188, 188, 204, 204, 219, 219, 224, 224, 232, 232, 258, 258, 286, 286, 293, 293, 331, 331, 342, 342, 425, 425, 437, 437, 491, 491, 530, 530, 648, 648, 693, 693, 737, 737, 807, 807, 862, 862, 867, 867], "q = (1/2, 0, 1/2)": [25, 25, 32, 32, 63, 63, 65, 65, 70, 70, 77, 77, 82, 82, 96, 96, 100, 100, 103, 103, 115, 115, 122, 122, 148, 148, 153, 153, 158, 158, 182, 182, 189, 189, 207, 207, 221, 221, 222, 222, 236, 236, 244, 244, 288, 288, 291, 291, 332, 332, 340, 340, 428, 428, 432, 432, 494, 494, 516, 516, 648, 648, 693, 693, 750, 750, 800, 800, 868, 868, 870, 870], "q = (0, 0, 1/2)": [28, 28, 46, 46, 61, 61, 64, 64, 71, 71, 75, 75, 88, 88, 94, 94, 96, 96, 98, 98, 119, 119, 132, 132, 135, 135, 141, 141, 158, 158, 179, 179, 190, 190, 204, 204, 220, 220, 227, 227, 241, 241, 263, 263, 284, 284, 295, 295, 331, 331, 342, 342, 420, 420, 432, 432, 490, 490, 515, 515, 648, 648, 694, 694, 758, 758, 803, 803, 863, 863, 891, 891], "q = (0, 1/2, 0)": [39, 39, 44, 44, 53, 53, 65, 65, 75, 75, 82, 82, 101, 101, 102, 102, 104, 104, 127, 127, 128, 128, 129, 129, 135, 135, 145, 145, 152, 152, 166, 166, 204, 204, 206, 206, 220, 220, 220, 220, 223, 223, 235, 235, 289, 289, 301, 301, 337, 337, 348, 348, 421, 421, 431, 431, 491, 491, 506, 506, 687, 687, 736, 736, 766, 766, 774, 774, 858, 858, 868, 868], "q = (0, 1/2, 1/2)": [42, 42, 54, 54, 65, 65, 70, 70, 80, 80, 81, 81, 87, 87, 103, 103, 106, 106, 120, 120, 123, 123, 133, 133, 138, 138, 151, 151, 151, 151, 159, 159, 196, 196, 208, 208, 221, 221, 222, 222, 234, 234, 235, 235, 295, 295, 298, 298, 337, 337, 348, 348, 418, 418, 432, 432, 490, 490, 506, 506, 691, 691, 720, 720, 750, 750, 786, 786, 859, 859, 883, 883], "q = (1/2, 1/2, 1/2)": [51, 51, 51, 51, 62, 62, 62, 62, 82, 82, 82, 82, 94, 94, 94, 94, 117, 117, 117, 117, 131, 131, 131, 131, 137, 137, 137, 137, 161, 161, 161, 161, 208, 208, 208, 208, 219, 219, 219, 219, 230, 230, 230, 230, 295, 295, 295, 295, 342, 342, 342, 342, 428, 428, 428, 428, 499, 499, 499, 499, 701, 701, 701, 701, 770, 770, 770, 770, 867, 867, 867, 867], "q = (1/2, 1/2, 0)": [54, 54, 54, 54, 60, 60, 60, 60, 81, 81, 81, 81, 108, 108, 108, 108, 115, 115, 115, 115, 123, 123, 123, 123, 143, 143, 143, 143, 156, 156, 156, 156, 202, 202, 202, 202, 220, 220, 220, 220, 235, 235, 235, 235, 295, 295, 295, 295, 342, 342, 342, 342, 429, 429, 429, 429, 500, 500, 500, 500, 703, 703, 703, 703, 771, 771, 771, 771, 862, 862, 862, 862]}, "dispersion_cm-1": {"(ζ, 0, 0)": {"ζ = 0": [0, 0, 0, 36, 53, 57, 62, 62, 62, 62, 71, 81, 87, 89, 92, 93, 101, 103, 104, 105, 107, 114, 124, 135, 138, 141, 151, 155, 155, 170, 174, 185, 191, 192, 205, 211, 214, 219, 219, 224, 228, 243, 246, 265, 281, 288, 293, 293, 327, 338, 340, 341, 416, 430, 432, 444, 484, 502, 518, 542, 648, 648, 692, 695, 725, 754, 792, 820, 856, 865, 866, 872], "ζ = 1/4*": [11, 29, 30, 33, 55, 56, 61, 61, 62, 65, 71, 78, 85, 89, 90, 96, 101, 107, 110, 111, 112, 115, 130, 135, 139, 140, 142, 150, 155, 166, 174, 186, 188, 190, 204, 208, 216, 219, 222, 224, 228, 237, 252, 263, 282, 290, 290, 294, 328, 335, 341, 341, 419, 429, 433, 442, 486, 498, 522, 538, 648, 648, 692, 695, 728, 748, 797, 816, 858, 865, 867, 869], "ζ = 1/2": [23, 23, 44, 44, 54, 54, 60, 60, 68, 68, 69, 69, 90, 90, 94, 94, 103, 103, 115, 115, 122, 122, 131, 131, 139, 139, 142, 142, 158, 158, 179, 179, 188, 188, 204, 204, 219, 219, 224, 224, 232, 232, 258, 258, 286, 286, 293, 293, 331, 331, 342, 342, 425, 425, 437, 437, 491, 491, 530, 530, 648, 648, 693, 693, 737, 737, 807, 807, 862, 862, 867, 867]}, "(0, ζ, 0)": {"ζ = 0": [0, 0, 0, 36, 53, 57, 62, 62, 62, 63, 71, 76, 81, 89, 93, 101, 103, 104, 105, 105, 106, 114, 124, 135, 138, 141, 151, 155, 170, 170, 174, 185, 191, 192, 200, 205, 214, 219, 219, 224, 228, 230, 243, 246, 281, 288, 293, 313, 327, 340, 341, 349, 416, 427, 430, 432, 484, 502, 505, 518, 648, 692, 695, 725, 754, 759, 773, 820, 855, 865, 866, 872], "ζ = 1/4*": [18, 22, 47, 53, 57, 59, 62, 66, 70, 70, 76, 77, 82, 98, 101, 103, 104, 104, 106, 108, 115, 120, 121, 135, 135, 142, 147, 152, 157, 172, 172, 176, 192, 198, 205, 206, 218, 219, 220, 223, 226, 226, 237, 242, 285, 290, 295, 308, 330, 341, 343, 350, 418, 426, 431, 432, 486, 499, 503, 512, 662, 700, 710, 734, 750, 761, 771, 808, 855, 864, 866, 870], "ζ = 1/2": [39, 39, 44, 44, 53, 53, 65, 65, 75, 75, 82, 82, 101, 101, 102, 102, 104, 104, 127, 127, 128, 128, 129, 129, 135, 135, 145, 145, 152, 152, 166, 166, 204, 204, 206, 206, 220, 220, 220, 220, 223, 223, 235, 235, 289, 289, 301, 301, 337, 337, 348, 348, 421, 421, 431, 431, 491, 491, 506, 506, 687, 687, 736, 736, 766, 766, 774, 774, 858, 858, 868, 868]}, "(0, 0, ζ)": {"ζ = 0": [0, 0, 0, 36, 53, 57, 61, 62, 62, 65, 71, 76, 81, 89, 92, 93, 101, 103, 104, 105, 105, 114, 124, 137, 138, 141, 151, 155, 155, 170, 174, 185, 191, 192, 200, 209, 219, 219, 224, 228, 230, 243, 245, 281, 282, 288, 293, 293, 327, 338, 340, 341, 416, 427, 432, 432, 484, 502, 505, 523, 648, 648, 692, 695, 754, 773, 783, 820, 855, 866, 872, 903], "ζ = 1/4*": [16, 25, 34, 43, 57, 61, 62, 63, 66, 68, 71, 75, 83, 86, 91, 94, 94, 97, 104, 112, 115, 119, 120, 135, 136, 139, 146, 150, 156, 165, 174, 187, 187, 191, 201, 207, 219, 220, 226, 227, 233, 244, 249, 276, 282, 287, 294, 294, 328, 335, 340, 342, 417, 425, 432, 433, 486, 497, 510, 520, 648, 648, 693, 695, 754, 767, 789, 815, 858, 865, 878, 900], "ζ = 1/2": [28, 28, 46, 46, 61, 61, 64, 64, 71, 71, 75, 75, 88, 88, 94, 94, 96, 96, 98, 98, 119, 119, 132, 132, 135, 135, 141, 141, 158, 158, 179, 179, 190, 190, 204, 204, 220, 220, 227, 227, 241, 241, 263, 263, 284, 284, 295, 295, 331, 331, 342, 342, 420, 420, 432, 432, 490, 490, 515, 515, 648, 648, 694, 694, 758, 758, 803, 803, 863, 863, 891, 891]}}, "density_of_states": {"bin_width_cm-1": 50, "percent_of_modes": [4, 18, 17, 8, 14, 6, 6, 0, 6, 3, 3, 0, 0, 3, 3, 4, 1, 6]}, "mean_frequency_cm-1": 298, "mean_frequency_by_element_cm-1": {"Sm": 134, "Se": 256, "Cl": 137, "O": 420}, "debye_temperature_of_the_mean_frequency_K": 572, "widest_gap_cm-1": 106, "branch_groups": [{"branches": 48, "range_cm-1": [0, 313], "kinetic_energy_percent": {"O": 32, "Cl": 25, "Sm": 25, "Se": 18}}, {"branches": 4, "range_cm-1": [327, 350], "kinetic_energy_percent": {"O": 91}}, {"branches": 4, "range_cm-1": [416, 444], "kinetic_energy_percent": {"O": 78, "Se": 20}}, {"branches": 4, "range_cm-1": [484, 542], "kinetic_energy_percent": {"O": 83, "Se": 16}}, {"branches": 8, "range_cm-1": [648, 820], "kinetic_energy_percent": {"O": 86, "Se": 14}}, {"branches": 4, "range_cm-1": [855, 903], "kinetic_energy_percent": {"O": 90}}], "zero_point_energy_meV_per_atom": 55.4, "vibrational_free_energy_meV_per_atom": {"50 K": 55, "100 K": 51, "200 K": 36, "298 K": 11, "600 K": -102, "1000 K": -307}, "vibrational_entropy_J_per_K_mol_atoms": {"50 K": 3.6, "100 K": 9.9, "200 K": 20.1, "298 K": 27.6, "600 K": 43.0, "1000 K": 55.2}, "isochoric_heat_capacity_J_per_K_mol_atoms": {"50 K": 6.2, "100 K": 11.9, "200 K": 17.5, "298 K": 20.2, "600 K": 23.4, "1000 K": 24.3}, "isochoric_specific_heat_at_298_K_J_per_g_K": 0.388, "mean_on_site_force_constant_N_per_m": {"Sm": 208, "Se": 548, "Cl": 52, "O": 231}, "rms_displacement_along_one_axis_at_298_K_Å": {"Sm": 0.095, "Se": 0.105, "Cl": 0.167, "O": 0.134}, "rms_displacement_along_one_axis_at_0_K_Å": {"Sm": 0.035, "Se": 0.041, "Cl": 0.069, "O": 0.067}, "rms_displacement_by_axis_at_298_K_Å": {"Sm": {"a": 0.11, "b": 0.085, "c": 0.09}, "Se": {"a": 0.106, "b": 0.103, "c": 0.107}, "Cl": {"a": 0.137, "b": 0.219, "c": 0.128}, "O": {"a": 0.147, "b": 0.118, "c": 0.134}}}, "structure": {"cell": {"a": 7.38, "b": 7.104, "c": 8.974}, "sites": [["Sm", "4c", 0.1087, 0.25, 0.0382], ["Se", "4c", 0.213, 0.25, 0.6308], ["Cl", "4c", 0.4438, 0.25, 0.1823], ["O", "4c", 0.2519, 0.25, 0.8145], ["O", "8d", 0.143, 0.5754, 0.0688]], "relaxed_in": "r²SCAN", "starting_structure": "a calculated one from the Materials Project"}, "ground_state": {"method": "r²SCAN", "program": "our DFT code", "energy_above_hull_meV_per_atom": 0, "magnetic_order_without_4f_moments": "none"}, "notes_on_the_results": {"notes": ["The zone's boundary is listed only where a wave doubles the cell. The softest mode there has 47% of its kinetic energy on Sm, 26% on Se, 14% on O and 13% on Cl, and moves the atoms mostly along b."]}, "run_times": {"this_property": ["Our DFT code, r²SCAN single point (24 atoms, 32 k-points): 35 s on 4 vCPUs (AMD EPYC).", "Our DFT code, r²SCAN single point, 91 runs: from 13 s (24 atoms, 32 k-points) to 53 s (48 atoms, 16 k-points) on 16 vCPUs (AMD EPYC), summing to 52 min.", "Our DFT code, r²SCAN DFPT permittivity and Born charges with their ground state (24 atoms, 24 k-points, 32-point k-mesh for the field's response in a reduced basis): 3.5 min on 16 vCPUs (AMD EPYC).", "phonopy, phonon spectrum and thermal properties from given force constants (24 atoms): 4 s on 4 vCPUs (AMD EPYC).", "phonopy, phonon density of states from given force constants (24 atoms): 2 s on 4 vCPUs (AMD EPYC).", "phonopy, phonon dispersion from given force constants (24 atoms): 2 s on 4 vCPUs (AMD EPYC).", "Together these used 15 vCPU-hours."]}}